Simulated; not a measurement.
{"formula": "GaAsO3", "space_group": "Cm", "property": "dielectric response", "method": {"name": "r²SCAN perturbation theory, at 0 K", "program": "dft", "known_error": "In our tests against measurements, in r²SCAN, electronic permittivities of main-group and closed-shell compounds were typically 4% too high (65 crystals), and static ones under 20 were 4% off (85, mostly measured at room temperature)."}, "notes": ["The indices and the reflectance, at normal incidence, hold well below the gap and above the vibrations, and the polarisability is by Clausius and Mossotti's relation. A single permittivity is a mean over directions, and the single index and the reflectance follow from the mean electronic permittivity. The principal indices are listed lowest first, and the birefringence is their spread.", "Tensors have x along a and y in the plane of a and b, and a Born tensor is that of the atom at its site's listed position, with a row for each direction of the field. An element's sites are numbered in the structure's order.", "The listed frequencies are harmonic, at Γ and transverse, with each degenerate set given once. Stability away from Γ wasn't calculated.", "The remaining notes are on the crystal's structure and ground state.", "The gap in r²SCAN is typically 20 to 30% too narrow, by our tests."], "caution": "Some of these results are doubtful; see the notes after them.", "values": {"static_permittivity": 9.14, "electronic_permittivity": 3.83, "ionic_permittivity": 5.31, "refractive_index": 1.96, "principal_refractive_indices": [1.918, 1.973, 1.977], "birefringence": 0.059, "reflectance_below_the_gap": 0.105, "electronic_polarisability_Å3_per_formula_unit": 7.23, "static_permittivity_tensor": [[8.94, 0, 0.6], [0, 9.37, 0], [0.6, 0, 9.1]], "electronic_permittivity_tensor": [[3.74, 0, 0.1], [0, 3.89, 0], [0.1, 0, 3.85]], "born_charges_e": [{"site": "Ga", "mean": 3.43, "tensor": [[3.39, 0, 0.05], [0, 3.51, 0], [0.07, 0, 3.39]]}, {"site": "As", "mean": 2.71, "tensor": [[2.49, 0, 0.2], [0, 2.86, 0], [0.17, 0, 2.79]]}, {"site": "O1", "mean": -2.05, "tensor": [[-2.29, 0, -0.18], [0, -1.31, 0], [-0.72, 0, -2.53]]}, {"site": "O2", "mean": -2.05, "tensor": [[-1.79, -0.55, -0.04], [-0.12, -2.53, -0.72], [0.24, -0.48, -1.82]]}], "infrared_active_frequencies_cm-1": [215, 216, 225, 238, 308, 313, 486, 496, 506, 609, 621, 773], "permittivity_that_each_adds": [0.0, 0.14, 0.09, 0.74, 1.16, 1.16, 0.81, 0.06, 0.12, 0.51, 0.52, 0.0], "other_optical_frequencies_cm-1": [], "highest_polar_longitudinal_frequency_cm-1": 775}, "structure": {"cell": {"a": 5.861, "b": 5.495, "c": 3.886, "beta": 94.33}, "sites": [["Ga", "2a", 0, 0, 0], ["As", "2a", 0.3795, 0, 0.6306], ["O", "2a", 0.0774, 0, 0.4819], ["O", "4b", 0.3059, 0.2284, 0.9389]], "relaxed_in": "r²SCAN", "starting_structure": "a calculated one from the Alexandria database"}, "ground_state": {"method": "r²SCAN", "program": "dft", "energy_above_hull_meV_per_atom": 86, "magnetic_order": "none"}, "notes_on_the_results": {"notes": ["Of the 5.31 that the ions add to the mean permittivity, 1.16 comes from the vibration at 313 cm⁻¹ (kinetic energy 83% O and 11% Ga), 1.16 from that at 308 cm⁻¹ (83% O) and 0.81 from that at 486 cm⁻¹ (70% O and 29% As). The lowest vibration that adds 0.1 or more is at 216 cm⁻¹ (51% Ga and 41% As), and adds 0.14. The polar vibrations' mean frequency, weighted by what each adds and taken over inverse squares, is 330 cm⁻¹.", "The lowest optical vibration's kinetic energy is 97% O, and the highest one's 96% O.", "In this method a strain lowers the structure's energy, so it is mechanically unstable, and these values are for it undistorted.", "The remaining notes are on the crystal's structure and ground state.", "The crystal's relaxation moved far from the starting structure."]}, "run_times": {"this_property": ["r²SCAN DFPT Γ-point phonons, permittivity and Born charges with their ground state (5 atoms, 144 k-points, further k-points of its own for the field's response): 28 s on 16 vCPUs (Intel Xeon)."]}}